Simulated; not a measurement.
{"material": "P4₂/mnm RuO₂(110) on Pm-3m ScPd₃(100)", "family": "joints between two conductors", "design": {"substrate": "ScPd3", "film": "RuO2", "fit": 1}, "method": "One abrupt interface between two stoichiometric slabs in vacuum, at 0 K, with the film strained to the substrate. Indices are on the axes of each space group's standard setting. Each crystal was relaxed beforehand in r²SCAN+rVV10 in VASP. The learned potential PET-MAD ranked its faces and endings, and with D3 chose the arrangement, and but for magnetic metals and some other magnets set the film's thinning and inner displacements and each slab's far face, which DFT holds as they are. r²SCAN+rVV10 in our DFT code (PAW, 480 eV, dipole correction) relaxed up to 6 Å on each side of the interface, and the same atoms of each slab alone, for up to three pairs of endings. The values are those of the pair with the highest work of separation less the cost of its two cuts, which is the potential's less what the bare slabs gain in DFT.", "check_against_measurements": {"summary": "The works were compared with published values for 30 pairs. The 6 pairs of solid elements, whose values rest on estimated surface energies, were 0.27 J/m² off (root mean square), but the 24 of a metal on a carbide, nitride or boride, mostly measured as liquid drops and then raised by 28% (the median by which the solid metals' calculated surface energies exceed their liquids' measured surface tensions), were 1.3 J/m² too high on average, and their differences hardly beat predicting none (1.15 against 1.26 J/m²). The work functions of 41 faces, nearly all of elements, were 0.31 eV off, and 0.11 eV too low on average. Works between other compounds, and the distance, are unchecked. About a fifth of the library was added after this comparison: most of its magnets, ordered alloys and semimetals, every crystal of over 24 atoms, and those with Pr, Nd or a noble gas.", "properties": {"work of separation": {"bar": "missed, with an error in a change of 1.18 J/m², against a bar of 0.45 and 1.44 for predicting no change", "least_change_taken_as_resolved": "1.45 J/m²"}, "contact potential": {"bar": "missed, with an error in a change of 0.41 eV, against a bar of 0.30 and 0.82 for predicting no change", "least_change_taken_as_resolved": "0.45 eV"}}}, "warnings": ["Nothing tests how far the two crystals would react in time, or whether this interface could be grown. Other faces, endings or oxygen contents can give very different values."], "substrate": {"formula": "ScPd3", "space_group": "Pm-3m", "lattice_lengths_A": [3.966, 3.966, 3.966], "face": "(100)", "cells_in_the_ending": 1, "outer_planes_before_relaxing": "ScPd, Pd₂ at 2.0 Å", "on_the_relaxed_bare_face": "each element's outermost atom lies at a depth of 0.0 Å for Pd and 0.1 Å for Sc", "bare_work_function_eV": 4.14}, "film": {"formula": "RuO2", "space_group": "P4_2/mnm", "lattice_lengths_A": [4.469, 4.469, 3.11], "face": "(110)", "cells_in_the_ending": 1, "outer_planes_before_relaxing": "O, Ru₂O₂ at 1.2 Å, O at 2.5 Å", "on_the_relaxed_bare_face": "each element's outermost atom lies at a depth of 0.0 Å for O and 1.1 Å for Ru", "note": "The lattice lengths are the unstrained crystal's, and the bare levels the strained film's.", "bare_work_function_eV": 5.49}, "fit": "4 cells of RuO₂(110) on 5 of ScPd₃(100), with [1-1-2] along [012], in 78.6 Å² and 156 atoms; the film is strained by +0.8% and −0.8% in the plane and −0.1% along its normal", "values": {"work_of_separation_J_per_m2": 3.2, "shortest_distance_across_A": 2.04, "contact_potential_eV": 1.34}, "standard_errors": {}, "definitions": {"work_of_separation_J_per_m2": "The energy to part the interface into two relaxed slabs, with the film still strained.", "shortest_distance_across_A": "The shortest distance between an atom of the substrate and one of the film.", "contact_potential_eV": "The film's work function less the substrate's, on the bare faces that join."}, "search": ["the learned potential PET-MAD, with D3's dispersion, relaxed 32 placings of 2 pairs of endings, and has a work of separation of 3.50 J/m² for this one", "ScPd₃ ends, before relaxing and in one cell of its face, in ScPd, Pd₂ at 2.0 Å", "RuO₂ ends, before relaxing and in one cell of its face, in O, Ru₂O₂ at 1.2 Å, O at 2.5 Å"], "other_endings": [], "bonding": "shortest distance across 2.04 Å (O–Sc, the film's atom first); contacts within 1.17 times their covalent radii and 0.7 Å of both atoms' shortest: O–Sc 15.3 per nm² at 2.04–2.32 Å, O–Pd 3.8 per nm² at 2.31–2.37 Å, Ru–Sc 6.4 per nm² at 2.58–2.70 Å, Ru–Pd 5.1 per nm² at 2.63–2.81 Å", "structure": {"cell_A": [[3.966, 7.931, 0.0], [-7.931, 3.966, 0.0], [0.0, 0.0, 38.4]], "symbols": "Pd Pd Sc Pd Pd Pd Sc Pd Pd Pd Sc Pd Pd Pd Sc Pd Pd Pd Sc Pd Pd Pd Sc Pd Pd Pd Sc Pd Pd Pd Sc Pd Pd Pd Sc Pd Pd Pd Sc Pd Pd Pd Sc Pd Pd Pd Sc Pd Pd Pd Sc Pd Pd Pd Sc Pd Pd Pd Sc Pd O Ru Ru O O O O Ru Ru O O O O Ru Ru O O O O Ru Ru O O O O Ru Ru O O O O Ru Ru O O O O Ru Ru O O O O Ru Ru O O O O Ru Ru O O O O Ru Ru O O O O Ru Ru O O O O Ru Ru O O O O Ru Ru O O O O Ru Ru O O O O Ru Ru O O O O Ru Ru O O O", "substrate_atoms": 60, "positions_from_the_learned_potential_A": [[-3.97, 5.95, 7.64], [-1.99, 3.97, 7.64], [-3.97, 3.97, 9.5], [-1.98, 5.95, 9.57], [-3.97, 5.95, 11.53], [-1.98, 3.97, 11.53], [-3.98, 3.98, 13.48], [-2.0, 5.98, 13.48], [-3.97, 5.96, 15.5], [-2.0, 4.08, 15.42], [-4.05, 4.38, 17.88], [-1.37, 6.34, 17.65], [-3.97, 9.91, 7.64], [-1.99, 7.93, 7.64], [-3.97, 7.93, 9.5], [-1.98, 9.92, 9.57], [-3.97, 9.91, 11.53], [-1.98, 7.93, 11.53], [-3.97, 7.93, 13.54], [-2.01, 9.91, 13.48], [-3.96, 9.91, 15.5], [-1.97, 7.92, 15.48], [-3.97, 7.94, 17.48], [-1.78, 9.93, 17.34], [-0.0, 1.98, 7.64], [-5.95, 3.97, 7.64], [0.0, 0.0, 9.5], [-5.95, 5.95, 9.57], [-0.0, 1.98, 11.53], [-5.95, 3.97, 11.53], [-3.96, 11.88, 13.48], [-5.91, 5.96, 13.48], [0.04, 1.97, 15.31], [-5.95, 3.97, 15.49], [-3.89, 11.5, 17.88], [-6.17, 5.95, 17.33], [-0.0, 5.95, 7.64], [1.98, 3.97, 7.64], [0.0, 3.97, 9.5], [1.98, 5.95, 9.57], [-0.0, 5.95, 11.53], [1.98, 3.97, 11.53], [-0.02, 3.98, 13.48], [2.0, 5.92, 13.47], [-0.0, 5.95, 15.39], [1.97, 3.99, 15.48], [-0.38, 3.63, 17.92], [1.37, 5.58, 17.64], [-0.0, 9.91, 7.64], [1.98, 7.93, 7.64], [0.0, 7.93, 9.5], [-1.98, 1.98, 9.57], [-3.97, 1.98, 11.53], [1.98, 7.93, 11.53], [0.01, 7.92, 13.48], [-1.99, 1.98, 13.49], [-3.99, 2.0, 15.34], [1.99, 7.81, 15.42], [0.37, 8.3, 17.91], [-1.96, 1.98, 16.97], [0.49, 4.48, 30.76], [-4.47, 9.43, 29.5], [0.98, 2.99, 29.67], [-5.1, 7.57, 29.63], [-2.85, 8.32, 29.64], [0.49, 4.47, 28.39], [-4.46, 9.43, 27.63], [0.49, 4.47, 26.45], [-3.97, 7.94, 26.42], [-2.14, 8.56, 26.43], [-5.8, 7.33, 26.44], [-4.46, 9.43, 25.21], [0.5, 4.48, 24.5], [-4.46, 9.43, 23.29], [0.99, 2.96, 23.27], [-5.12, 7.56, 23.28], [-2.82, 8.33, 23.28], [0.46, 4.42, 22.1], [-4.44, 9.45, 21.36], [0.58, 4.56, 20.18], [-3.97, 7.94, 20.17], [-2.16, 8.51, 20.08], [-5.78, 7.38, 20.08], [-4.53, 9.48, 18.72], [-6.45, 5.47, 30.76], [-3.48, 6.45, 29.5], [-5.96, 3.98, 29.67], [-4.11, 4.59, 29.63], [-1.85, 5.34, 29.64], [-6.45, 5.46, 28.39], [-3.47, 6.46, 27.63], [-6.45, 5.47, 26.45], [-2.98, 4.97, 26.42], [-1.15, 5.58, 26.43], [-4.81, 4.36, 26.44], [-3.47, 6.46, 25.21], [-6.44, 5.47, 24.5], [-3.47, 6.46, 23.29], [-5.95, 3.98, 23.22], [-4.12, 4.59, 23.26], [-1.83, 5.36, 23.28], [-6.47, 5.45, 21.98], [-3.5, 6.45, 21.36], [-6.43, 5.53, 19.94], [-2.94, 4.95, 20.21], [-1.13, 5.53, 20.26], [-4.79, 4.34, 19.87], [-3.41, 6.41, 18.73], [-1.49, 10.42, 30.76], [-2.49, 3.48, 29.5], [-1.0, 8.93, 29.67], [-3.12, 1.62, 29.63], [-0.86, 2.37, 29.64], [-1.49, 10.42, 28.39], [-2.48, 3.48, 27.63], [-1.49, 10.42, 26.45], [-1.99, 2.0, 26.42], [-0.16, 2.61, 26.43], [0.15, 9.32, 26.44], [-2.48, 3.48, 25.21], [-1.49, 10.42, 24.5], [-2.48, 3.48, 23.29], [-0.99, 8.96, 23.27], [-3.13, 1.62, 23.29], [-0.84, 2.37, 23.29], [-1.47, 10.44, 21.98], [-2.49, 3.44, 21.36], [-1.51, 10.36, 19.94], [-1.99, 2.0, 20.13], [-0.15, 2.68, 19.87], [0.15, 9.25, 19.87], [-2.36, 3.55, 18.7], [-0.5, 7.45, 30.76], [2.47, 8.44, 29.5], [-0.01, 5.96, 29.67], [1.84, 6.57, 29.63], [-3.84, 11.29, 29.64], [-0.5, 7.45, 28.39], [2.48, 8.44, 27.63], [-0.5, 7.45, 26.45], [2.97, 6.95, 26.42], [-7.1, 3.6, 26.43], [1.14, 6.34, 26.44], [2.48, 8.44, 25.21], [-0.5, 7.45, 24.5], [2.48, 8.44, 23.29], [-0.0, 5.96, 23.3], [1.83, 6.57, 23.28], [-3.81, 11.3, 23.26], [-0.46, 7.5, 22.11], [2.49, 8.49, 21.36], [-0.58, 7.36, 20.18], [2.93, 6.97, 20.22], [-7.11, 3.62, 19.87], [1.13, 6.39, 20.25], [2.35, 8.37, 18.7]], "relaxed_positions_A": [[-3.97, 5.95, 7.64], [-1.99, 3.97, 7.64], [-3.97, 3.97, 9.5], [-1.98, 5.95, 9.57], [-3.97, 5.95, 11.53], [-1.98, 3.97, 11.53], [-3.97, 3.97, 13.47], [-1.99, 5.97, 13.47], [-3.97, 5.95, 15.49], [-2.0, 4.08, 15.45], [-4.04, 4.35, 17.8], [-1.41, 6.34, 17.64], [-3.97, 9.91, 7.64], [-1.99, 7.93, 7.64], [-3.97, 7.93, 9.5], [-1.98, 9.92, 9.57], [-3.97, 9.91, 11.53], [-1.98, 7.93, 11.53], [-3.97, 7.93, 13.51], [-2.01, 9.92, 13.49], [-3.96, 9.91, 15.49], [-1.97, 7.9, 15.46], [-3.97, 7.94, 17.48], [-1.78, 9.89, 17.33], [-0.0, 1.98, 7.64], [-5.95, 3.97, 7.64], [0.0, 0.0, 9.5], [-5.95, 5.95, 9.57], [-0.0, 1.98, 11.53], [-5.95, 3.97, 11.53], [-3.96, 11.89, 13.47], [-5.92, 5.95, 13.49], [0.04, 1.97, 15.34], [-5.95, 3.97, 15.51], [-3.9, 11.52, 17.8], [-6.16, 5.99, 17.33], [-0.0, 5.95, 7.64], [1.98, 3.97, 7.64], [0.0, 3.97, 9.5], [1.98, 5.95, 9.57], [-0.0, 5.95, 11.53], [1.98, 3.97, 11.53], [-0.01, 3.98, 13.47], [1.99, 5.93, 13.47], [-0.0, 5.95, 15.42], [1.97, 4.0, 15.46], [-0.41, 3.64, 17.92], [1.41, 5.58, 17.63], [-0.0, 9.91, 7.64], [1.98, 7.93, 7.64], [0.0, 7.93, 9.5], [-1.98, 1.98, 9.57], [-3.97, 1.98, 11.53], [1.98, 7.93, 11.53], [0.01, 7.92, 13.47], [-1.99, 1.98, 13.52], [-4.0, 2.0, 15.35], [1.99, 7.81, 15.44], [0.4, 8.29, 17.92], [-1.97, 1.98, 16.99], [0.49, 4.47, 30.73], [-4.47, 9.43, 29.47], [0.98, 2.98, 29.64], [-5.1, 7.56, 29.6], [-2.85, 8.32, 29.61], [0.49, 4.47, 28.36], [-4.46, 9.43, 27.6], [0.49, 4.47, 26.42], [-3.97, 7.94, 26.39], [-2.14, 8.55, 26.4], [-5.8, 7.33, 26.41], [-4.47, 9.43, 25.18], [0.49, 4.47, 24.47], [-4.46, 9.43, 23.27], [0.99, 2.96, 23.23], [-5.12, 7.56, 23.25], [-2.82, 8.33, 23.26], [0.47, 4.41, 22.07], [-4.43, 9.44, 21.35], [0.55, 4.58, 20.12], [-3.97, 7.94, 20.17], [-2.15, 8.51, 20.03], [-5.79, 7.38, 20.03], [-4.49, 9.48, 18.72], [-6.45, 5.47, 30.73], [-3.48, 6.45, 29.47], [-5.96, 3.98, 29.64], [-4.11, 4.59, 29.6], [-1.86, 5.34, 29.61], [-6.45, 5.46, 28.36], [-3.47, 6.46, 27.6], [-6.45, 5.46, 26.42], [-2.98, 4.97, 26.39], [-1.15, 5.58, 26.4], [-4.81, 4.36, 26.41], [-3.48, 6.46, 25.18], [-6.45, 5.46, 24.47], [-3.47, 6.46, 23.27], [-5.95, 3.98, 23.18], [-4.13, 4.58, 23.24], [-1.83, 5.36, 23.25], [-6.45, 5.45, 21.95], [-3.51, 6.45, 21.35], [-6.44, 5.52, 19.9], [-2.97, 4.96, 20.21], [-1.17, 5.53, 20.26], [-4.79, 4.33, 19.83], [-3.45, 6.4, 18.72], [-1.49, 10.42, 30.73], [-2.49, 3.48, 29.47], [-1.0, 8.93, 29.64], [-3.12, 1.62, 29.6], [-0.87, 2.37, 29.61], [-1.5, 10.42, 28.36], [-2.48, 3.48, 27.6], [-1.49, 10.42, 26.42], [-1.99, 1.99, 26.39], [-0.16, 2.6, 26.4], [0.15, 9.32, 26.41], [-2.48, 3.48, 25.18], [-1.49, 10.42, 24.47], [-2.48, 3.48, 23.27], [-1.0, 8.96, 23.23], [-3.14, 1.62, 23.26], [-0.84, 2.37, 23.26], [-1.49, 10.44, 21.95], [-2.5, 3.44, 21.33], [-1.5, 10.36, 19.9], [-1.99, 1.99, 20.14], [-0.16, 2.66, 19.88], [0.16, 9.26, 19.88], [-2.38, 3.57, 18.74], [-0.5, 7.45, 30.73], [2.47, 8.43, 29.47], [-0.01, 5.96, 29.64], [1.84, 6.57, 29.6], [-3.84, 11.29, 29.61], [-0.5, 7.44, 28.36], [2.48, 8.44, 27.6], [-0.5, 7.45, 26.42], [2.97, 6.95, 26.39], [-7.1, 3.6, 26.4], [1.14, 6.34, 26.41], [2.47, 8.44, 25.18], [-0.5, 7.45, 24.47], [2.48, 8.44, 23.27], [-0.0, 5.96, 23.26], [1.82, 6.57, 23.25], [-3.81, 11.3, 23.24], [-0.48, 7.51, 22.07], [2.5, 8.48, 21.33], [-0.55, 7.34, 20.12], [2.96, 6.96, 20.21], [-7.12, 3.62, 19.82], [1.17, 6.39, 20.26], [2.38, 8.35, 18.74]], "largest_force_eV_per_A": 0.077}, "run_times": ["structure search with the learned potential PET-MAD and D3 (156 atoms): 452 s on 16 vCPUs (AMD EPYC).", "r²SCAN+rVV10 relaxation of a slab in our DFT code, 3 runs (60 to 156 atoms): 44 to 295 s each on 16 vCPUs (AMD EPYC, Intel Xeon).", "r²SCAN+rVV10 single point of a slab in our DFT code, 3 runs (60 to 156 atoms): 50 to 501 s each on 16 vCPUs (Intel Xeon)."]}